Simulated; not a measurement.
{"formula": "Cs2CuBr7", "space_group": "I4/mmm", "property": "refractive index and optical absorption", "method": {"name": "r²SCAN+rVV10 by independent particles, moved to HSE06's gap, without excitons, local fields, phonons or spin–orbit coupling", "program": "dft", "known_error": "In our tests on 54 crystals with direct gaps over 1.2 eV, it missed the refractive index measured below the gap by 3% on average, while Abbe numbers were about a quarter too high, and absorption near the edge was often only half the measured."}, "notes": ["Local fields, which are strong in a molecule or a molecular ion, would lower the index most along its bonds, and can halve the birefringence.", "The onsets share the error of HSE06's gap. In our tests on 80 compounds of Cu or Ag, HSE06 missed the measured gap by 0.35 eV on average, and was usually too narrow.", "Coordinates of k are in the reciprocal axes of the conventional cell.", "The remaining notes are on the crystal's structure and ground state.", "r²SCAN+rVV10 puts Cu's and Ag's filled d levels too high, so such a compound's gap is typically 1 to 2 eV too narrow, and can close."], "values": {"refractive_index_at_long_wavelengths": 2.75, "electronic_permittivity": 7.57, "refractive_index_at_589_nm": 1.63, "refractive_index_at_589_nm_by_polarisation": {"across c": 0.96, "along c": 2.98}, "birefringence_at_long_wavelengths": 0.371, "birefringence_at_589_nm": 2.018, "abbe_number": null, "onset_of_direct_absorption_at_1_per_μm_eV": 1.17, "onset_above_band_gap_eV": 0.01, "onset_of_direct_absorption_at_10_per_μm_eV": 1.24, "direct_absorption_at_589_nm_per_μm": 28, "efficiency_of_an_ideal_solar_cell_0.5_μm_thick_by_direct_absorption_percent": 33.1}, "structure": {"cell": {"a": 7.82, "c": 11.05}, "sites": [["Cs", "4d", 0, 0.5, 0.25], ["Cu", "2a", 0, 0, 0], ["Br", "2b", 0, 0, 0.5], ["Br", "4e", 0, 0, 0.2697], ["Br", "8h", 0.2118, 0.2118, 0]], "relaxed_in": "r²SCAN+rVV10", "starting_structure": "a calculated one from the Alexandria database"}, "ground_state": {"method": "r²SCAN+rVV10", "program": "dft", "energy_above_hull_meV_per_atom": 11, "magnetic_order": "none"}, "notes_on_the_results": {"notes": ["Every transition is moved up by 0.54 eV, which makes the least direct gap 1.17 eV, as in HSE06. That is also its band gap, to within 0.02 eV.", "The transition across r²SCAN+rVV10's least direct gap, at the zone-boundary point k = (0.5, 0.5, 0.5), is allowed: its Kane energy 2|p|²/m is 1.92 eV, as a mean over polarisations (2.9 across c and 0.00 along c). That is summed over the 2 transitions within about 0.03 eV of the lowest.", "Some polarisation reaches 1 per μm at 1.17 eV, and at 2.15 eV all of them do, a spread of 0.98 eV. By axis, it is first reached at 1.17 eV across c and 2.15 eV along c.", "Up to 8 eV, the mean ε₂, smoothed by 0.1 eV, has peaks of 12 at 1.6 eV, 10 at 3.3 eV, 0.52 at 4.5 eV and 0.57 at 5.3 eV.", "Light of 589 nm lies above the direct gap, so the index there is the real part of a complex one, which we haven't tested and which can change fast with the wavelength. The mean index doesn't rise from 656 nm to 486, where it is 2.30 and 1.79, so it has no Abbe number.", "The mean indices, the absorption, its onsets and the efficiency are from n and k averaged over the three principal polarisations, whose permittivities are the eigenvalues of the complex tensor. The electronic permittivity is the mean of those eigenvalues in the static limit, and so needn't be the mean index squared. At 589 nm the three polarisations have indices of 0.96, 0.96 and 2.98, and coefficients 4πk/λ of 41, 41 and 0.85 per μm. Where the polarisations differ much, a real film or powder can be far from their mean, depending on its grains' size and orientation. Strong transitions at lower photon energies push at least one polarisation's ε₁ near or below zero there. Local fields and those transitions' lifetimes would move and weaken that resonance, so the values at this wavelength are only rough.", "Sunlight (AM1.5G) offers 42.0 mA/cm² above the band gap of 1.16 eV, of which a film 500 nm thick on a mirror, with no reflection at its front, absorbs 41.5. With only the radiative loss of a perfect absorber with that gap, a film's efficiency would be 33.1%.", "At photon energies where a polarisation has a negative ε₁ and an ε₂ under 0.05, it reflects light and hardly absorbs it, so its k counts as zero in the absorption, the onsets and the efficiency."]}, "run_times": {"this_property": ["HSE06 single point with band energies (10 atoms, 75 k-points, bands at 6 k-points): 12 s on 16 vCPUs (AMD EPYC).", "r²SCAN+rVV10 single point with independent-particle optics (10 atoms, 5×5×5 k-mesh, 102 bands, k·p interpolation between the k-points): 66 s on 4 vCPUs (Intel Xeon).", "r²SCAN+rVV10 single point with independent-particle optics (10 atoms, 5×5×5 k-mesh, 1 k-point for the optics, 17 empty bands): 42 s on 4 vCPUs (Intel Xeon).", "Together these used 10 vCPU-minutes."]}}